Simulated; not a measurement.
{"formula": "Cs2PuO4", "space_group": "I4/mmm", "property": "magnetic ground state among collinear orders", "method": {"name": "r²SCAN+U (U = 1 eV on Pu)", "program": "dft", "known_error": "Our tests don't give its error for the magnetic order of a compound of Np or Pu, and it can choose the wrong order, or give one to a crystal that really has none."}, "notes": ["The moments are spins alone, and a site's is that within a sphere whose radius is about 0.4 of its atom's shortest bond.", "A label such as O2 counts that element's sites, in the structure's order.", "The values with spin–orbit coupling rest on a further run, with no atom moved and the spins started along c. All the others leave it out. A small change in an actinide's spin doesn't show that the coupling matters little.", "The moments on plutonium are the spins alone, without the orbital moment, which opposes the spin and is usually as large or larger. The real moments on plutonium, and their order, may be quite different, or they may vanish."], "caution": "Some of these results are doubtful; see the notes after them.", "values": {"magnetic_order": "antiferromagnetic", "kind_of_order_is_decided_in_this_method": true, "net_moment_μB_per_formula_unit": 0.0, "site_moments_μB": {"Pu": [1.86, -1.86], "O2": [0.11, -0.11]}, "with_spin_orbit": {"sizes_of_spin_moments_μB": {"Pu": 1.69}}, "without_it_on_the_same_k_points": {"sizes_of_spin_moments_μB": {"Pu": 1.86}}, "list_of_orders": [{"order": "the ground state's order (spins opposed in all of the Pu–Pu pairs at 4.41 Å, none at 6.24 Å and all at 7.99 Å)", "energy_meV_per_magnetic_atom": -13.1}, {"order": "spins opposed in all of the Pu–Pu pairs at 4.41 Å, none at 6.24 Å and none at 7.99 Å", "energy_meV_per_magnetic_atom": -13.1}, {"order": "spins opposed in half of the Pu–Pu pairs at 4.41 Å, half at 6.24 Å and all at 7.99 Å", "energy_meV_per_magnetic_atom": -6.6}, {"order": "spins opposed in half of the Pu–Pu pairs at 4.41 Å, all at 6.24 Å and none at 7.99 Å", "energy_meV_per_magnetic_atom": -6.2}, {"order": "parallel spins", "energy_meV_per_magnetic_atom": 0}]}, "structure": {"cell": {"a": 4.408, "c": 14.765}, "sites": [["Cs", "4e", 0, 0, 0.3484], ["Pu", "2a", 0, 0, 0], ["O", "4c", 0, 0.5, 0], ["O", "4e", 0, 0, 0.1267]], "relaxed_in": "r²SCAN+U (U = 1 eV on Pu)", "starting_structure": "a calculated one from the Materials Project"}, "ground_state": {"method": "r²SCAN+U", "program": "dft", "energy_above_hull_meV_per_atom": 0}, "notes_on_the_results": {"notes": ["By their coarse meshes of k-points, the list's energies can be several meV off.", "Spins are opposed in all of the Pu–Pu pairs at 4.41 Å and in none at 6.23 Å. The spins form alternating (110) layers, 3.1 Å apart. The pairs that O bridges at over 140° are Pu–O–Pu at 4.41 Å (180°), all opposed.", "This is the lowest state found from eight collinear starts. The list's distances and energies, per Pu, are from rougher runs with fewer k-points, on the structure relaxed from parallel spins. With the two compared states relaxed and with the full k-points, this state lies 13.2 meV per Pu below parallel spins. The list leaves out further states, from −6.2 up.", "An order of the f orbitals strains the crystal by up to 0.3% and shifts atoms by up to 0.03 Å, which is averaged out in the structure that is given.", "The electrons with a U may settle in several states, and this is the lowest that a search found in this cell. The orbitals with a U have less symmetry than the starting structure, and the atoms were free to follow. A run that starts from free atoms' orbitals, with high parallel spins, ends instead in another insulating state. That lies 8 meV per atom above the lowest state that a search of the orbitals finds, with both on a starting guess that a learned potential had relaxed and DFT hadn't."]}}